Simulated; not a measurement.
{"formula": "Tl3Ca2USe6", "space_group": "C2/m", "property": "effective masses", "method": {"name": "r²SCAN+rVV10 without spin–orbit coupling or phonons, as the bare bands' conductivity masses, averaged over each edge's carriers at 300 K", "program": "The DFT code and BoltzTraP2 26.3.1"}, "notes": ["A carrier's mass is the harmonic mean over directions.", "The distance to the next band is the least at one k-point, among the states within 0.1 eV of the edge.", "The masses are averaged over magnetic domains.", "The moments are held in their order, which a real crystal may have lost at 300 K. Another order, even of nearly the same energy, can halve or double a heavy mass.", "In reality an actinide's 5f bands are much changed by spin–orbit coupling and by correlation, which are left out, so the figures for any edge that is made of them are only a rough guide.", "The remaining notes are on the crystal's structure and ground state.", "A partly filled 5f shell has several states in r²SCAN, and a calculation can end in one that is up to 0.1 eV per atom above the lowest, with another gap and another ranking of the magnetic orders.", "The ground state's moments on uranium are the spins alone, without the orbital moments that spin–orbit coupling brings. The real moments on uranium, and their order, may be quite different, or they may vanish.", "r²SCAN puts the filled 5f levels of uranium too high and the empty ones too low, so the real gap may be much wider than r²SCAN's.", "r²SCAN+rVV10 can choose the wrong magnetic order, or give one to a crystal that really has none."], "caution": "Some of these results are doubtful; see the notes after them.", "structure": {"cell": {"a": 7.263, "b": 12.533, "c": 7.982, "beta": 107.42}, "sites": [["Tl", "2a", 0, 0, 0], ["Tl", "4g", 0, 0.3295, 0], ["Ca", "4h", 0, 0.1659, 0.5], ["U", "2d", 0, 0.5, 0.5], ["Se", "4i", 0.2587, 0, 0.7132], ["Se", "8j", 0.2251, 0.3437, 0.7057]], "relaxed_in": "r²SCAN+rVV10", "starting_structure": "a calculated one from the Alexandria database"}, "values": {"electron_mass_mₑ": 5.6, "electron_masses_by_direction_mₑ": {"at 15° from c": 4.7, "along b": 5.3, "at 15° from the normal to the bc plane": 7.5}, "electron_density_of_states_mass_mₑ": 7.1, "effective_density_of_conduction_states_at_300_K_per_cm3": 4.7e+20, "distance_to_the_next_conduction_band_of_its_spin_eV": 0.0, "hole_mass_mₑ": 0.94, "hole_masses_by_direction_mₑ": {"normal to the ab plane": 0.49, "along b": 1.3, "along a": 2.5}, "hole_density_of_states_mass_mₑ": 1.2, "effective_density_of_valence_states_at_300_K_per_cm3": 3.3e+19, "distance_to_the_next_valence_band_of_its_spin_eV": 0.13}, "ground_state": {"method": "r²SCAN+rVV10", "program": "dft", "energy_above_hull_meV_per_atom": 0, "magnetic_order": "antiferromagnetic"}, "notes_on_the_results": {"notes": ["The magnetic cell is twice as large as the crystal's primitive cell. That folds the bands, so the next band can be the same one, brought from another wavevector."], "on_the_method": {"known_error": "We have no test on magnets or on bands as narrow as its electrons', whose masses depend strongly on the functional, and whose real carriers often hop as small polarons."}}, "run_times": {"this_property": ["r²SCAN+rVV10 single point with band energies, 7 runs (24 atoms, 72 k-points, spin-polarised): from 1.9 min (bands at 46 k-points) to 4.3 min (bands at 320 k-points) on 16 vCPUs, summing to 23 min.", "BoltzTraP2, band interpolation and Boltzmann transport (24 atoms, 20 bands, 595 irreducible k-points): 30 s on 4 vCPUs (AMD EPYC).", "Together these used 6.2 vCPU-hours."]}}